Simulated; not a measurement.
{"formula": "Na2Sc2VO6", "space_group": "C2/m", "property": "relaxed structure and formation energy", "method": {"name": "r²SCAN+U (U = 1 eV on V)", "program": "dft", "known_error": "On oxides and halides with a U in our tests, it missed measured formation enthalpies by 0.03 eV per atom and volumes by 1% on average. Its competing phases and elements may have used any of our builds. Put on one zero, their energies agreed within 0.13 meV per atom in nine of ten, but about one magnetic run in fifty ended in another state."}, "notes": ["A learned potential took the relaxation's first steps, and DFT finished it. No distortion of lower symmetry was looked for, except any that an order of spins or orbitals brings, so the crystal may be unstable against one.", "The hull is built from a list of measured and predicted phases of these elements, in the same method. Most of those were relaxed by a learned potential and then loosely by DFT, which in a few left the potential's cell as it was.", "The energies of the metals with a U, and of O₂, F₂ and Cl₂, each have a shift that is fitted to measured formation enthalpies.", "A label such as O1 counts that element's sites, in the structure's order.", "The formation energy is relative to bcc Na, hcp Sc (ferromagnetic in r²SCAN, unlike the real metal; the moments lower that metal by about 40 meV per Sc atom), V's fitted energy and O₂'s fitted energy.", "Our list of phases has no other structure of this formula, so none was compared.", "In our tests on six oxides and oxyhalides of Ti or V with one d electron, the gap in r²SCAN with a U was 0.1 to 0.7 eV too narrow in three, but about 0.8 too wide in the three whose measured gaps are only 0.1 to 0.2 eV.", "r²SCAN+U can choose the wrong magnetic order, or give one to a crystal that really has none.", "A U can give moments to a compound with one d electron that really has none, as it does the metal SrVO₃, and VO₂, whose ions really pair."], "caution": "Some of these results are doubtful; see the notes after them.", "values": {"formation_energy_eV_per_atom": -2.972, "energy_above_hull_meV_per_atom": 81, "band_gap_eV": 1.42, "gap_is_direct": false, "least_direct_gap_eV": 1.45, "density_g_per_cm3": 3.49, "volume_Å3_per_atom": 12.23, "magnetic_order": "ferromagnetic", "kind_of_order_is_decided_in_this_method": false, "net_moment_μB_per_formula_unit": 1.0, "dimensions_of_bonding": 3, "is_polar": false, "nearest_neighbours_Å": {"V–O": 1.87, "Sc–O": 2.07, "Na–O": 2.36}, "neighbours": {"Na": "6 O (2 at 2.36, 2 at 2.42 and 2 at 2.52 Å) [NaO₆ octahedron, angles 73 to 106°]", "Sc": "6 O (2 at 2.07, 2 at 2.11 and 2 at 2.15 Å) [ScO₆ octahedron, angles 78 to 101°]", "V": "6 O (2 at 1.87 and 4 at 2.02 Å) [VO₆ octahedron, angles 84 to 96°]", "O1": "1 V at 1.87 Å, 2 Sc at 2.15 Å and 2 Na at 2.42 Å", "O2": "1 V at 2.02 Å, 2 Sc at 2.07 and 2.11 Å and 2 Na at 2.36 and 2.52 Å"}, "shortest_distances_of_other_pairs_Å": {"Na–Na": 3.05, "Sc–Sc": 3.07, "Sc–V": 3.07, "Na–V": 3.24, "Na–Sc": 3.25}, "lowest_mixture_of_other_formulas": [{"formula": "Sc2O3", "space_group": "Ia-3", "share_of_atoms": 0.455, "formation_energy_eV_per_atom": -3.946, "structure_is_from": "the Materials Project"}, {"formula": "Na3VO4", "space_group": "Pmn2_1", "share_of_atoms": 0.364, "formation_energy_eV_per_atom": -2.288, "structure_is_from": "the Materials Project"}, {"formula": "NaVO2", "space_group": "R-3m", "share_of_atoms": 0.182, "formation_energy_eV_per_atom": -2.346, "structure_is_from": "the Materials Project"}], "energy_above_that_mixture_meV_per_atom": 81}, "structure": {"cell": {"a": 5.324, "b": 9.231, "c": 5.712, "beta": 106.64}, "sites": [["Na", "4g", 0, 0.1653, 0], ["Sc", "4h", 0, 0.3324, 0.5], ["V", "2c", 0, 0, 0.5], ["O", "4i", 0.239, 0, 0.3149], ["O", "8j", 0.217, 0.1629, 0.6937]], "relaxed_in": "r²SCAN+U (U = 1 eV on V)", "before_relaxation": {"source": "a calculated one from the Alexandria database", "space_group": "C2/m", "cell": {"a": 5.382, "b": 9.337, "c": 5.807, "beta": 106.51}, "sites": [["Na", "4g", 0, 0.1653, 0], ["Sc", "4h", 0, 0.3323, 0.5], ["V", "2c", 0, 0, 0.5], ["O", "4i", 0.2419, 0, 0.3151], ["O", "8j", 0.217, 0.1635, 0.6924]]}}, "notes_on_the_results": {"notes": ["Another state ties with parallel spins, which are shown by convention.", "Through its 6 O, Na shares edges with 3 Na, 4 Sc and 2 V, and corners with 4 Sc and 2 V. Through its 6 O, Sc shares edges with 4 Na, 3 Sc and 3 V, and corners with 4 Na. Through its 6 O, V shares edges with 4 Na and 6 Sc, and corners with 4 Na.", "The magnetic order is undecided, since the lowest states are too close to rank with confidence.", "The gap depends on the order: in r²SCAN+U and on the same k-points, another state, with opposed spins and no net moment, has a gap that is 0.08 eV wider.", "Occupations of the d shells' natural orbitals, out of 1 for each spin, with U = 1 eV on V: V, majority 0.99, 0.37, 0.30, 0.21, 0.20 and minority 0.33, 0.29, 0.18, 0.17, 0.12.", "The electrons with a U may settle in several states, and this is the lowest that a search found in this cell.", "The band gap is indirect, from a point near k = (0.23, 1, 0.33) to the zone-boundary point k = (0.5, 0.5, −0.5). Both edges of the gap belong to the majority spin. The least direct gap within one spin lies at a point near k = (0.24, 1, 0.39). Here k is in the reciprocal axes of the conventional cell."]}, "run_times": {"relaxation_and_ground_state": ["The learned potential PET-OMat, first guess at the structure, which DFT may not use (11 atoms): 9 s on 4 vCPUs (AMD EPYC).", "r²SCAN+U single point, 11 runs: from 4 s (11 atoms, 96 k-points, spin-polarised, light settings) to 18 s (22 atoms, 40 k-points, spin-polarised, light settings) on 4 vCPUs, summing to 2.0 min.", "r²SCAN+U single point, 4 runs (spin-polarised): from 6 s (22 atoms, 48 k-points, light settings) to 25 s (22 atoms, 147 k-points) on 16 vCPUs, summing to 51 s.", "r²SCAN+U search for the lowest filling of the orbitals, 2 runs (11 atoms, 3×3×3 k-mesh, spin-polarised, light settings): 10 to 59 s each on 4 vCPUs (Intel Xeon).", "r²SCAN+U relaxation (11 atoms, 80 k-points, spin-polarised, 6 steps): 18 s on 16 vCPUs (Intel Xeon).", "r²SCAN+U single point with band energies, 3 runs (11 atoms, 294 k-points, spin-polarised): from 12 s (bands at 17 k-points) to 17 s (bands at 153 k-points) on 16 vCPUs (Intel Xeon), summing to 43 s.", "Together these used 43 vCPU-minutes."]}}